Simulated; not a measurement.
{"formula": "ScPtSi", "space_group": "P-62m", "property": "Bader charges", "method": {"name": "r²SCAN, with Bader's analysis of the density", "program": "our DFT code", "known_error": "In our tests on over 100 crystals, our DFT code's and VASP's mean charges of an element differed by 0.01 e in the median, and by about 0.3 e at most, in perchlorates, where our DFT code's match a calculation with all the electrons."}, "notes": ["Sites are numbered by element in the order of the structure's list, and are given only where an element's atoms differ by 0.05 e or more.", "A Bader charge is not an oxidation state: in a salt it's usually smaller, and in an alloy it also counts how the atoms share the space.", "Our own script averages the atoms' charges, and gives any maximum of the density on a bond between two like atoms of a non-metal or metalloid to those atoms.", "Electrons between the atoms, as in an electride, count as an atom's unless the density has a maximum there.", "The values leave out spin–orbit coupling."], "caution": "The crystal's structure or ground state is in some doubt; see the notes after the results.", "structure": {"cell": {"a": 6.489, "c": 3.997}, "sites": [["Sc", "3f", 0.428, 0, 0], ["Pt", "3g", 0.7484, 0, 0.5], ["Si", "1a", 0, 0, 0], ["Si", "2d", "1/3", "2/3", 0.5]], "relaxed_in": "r²SCAN", "starting_structure": "a calculated one from the Alexandria database"}, "values": {"mean_charges_e": {"Sc": 1.6, "Pt": -1.5, "Si": -0.1}, "charges_of_unlike_sites_e": {"Si1": 0.27, "Si2": -0.29}, "mean_basin_volumes_Å3": {"Sc": 10.5, "Pt": 22.5, "Si": 15.6}}, "ground_state": {"method": "r²SCAN", "program": "our DFT code", "energy_above_hull_meV_per_atom": 54, "magnetic_order": "none"}, "notes_on_the_results": {"notes": ["The remaining notes are on the crystal's structure and ground state.", "The crystal lies 54 meV per atom above another structure of this formula, one from the Materials Project in space group Pnma."]}, "run_times": {"this_property": ["Our DFT code, r²SCAN single point with Bader charges (9 atoms, 768 k-points): 44 s on 4 vCPUs (Intel Xeon)."]}}